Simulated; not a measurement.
{"formula": "Cs2KMnF6", "space_group": "I4/mmm", "property": "refractive index and optical absorption", "method": {"name": "r²SCAN+U by independent particles, moved to HSE06's gap, without excitons, local fields, phonons or spin–orbit coupling", "program": "dft", "known_error": "We have no test on magnets, and in our tests on 54 other crystals with direct gaps over 1.2 eV, it missed the refractive index measured below the gap by 3% on average."}, "notes": ["The onsets share the error of HSE06's gap. In our tests on 44 magnetic insulators of 3d metals, HSE06 missed the measured gap, mostly an edge of absorption, by 0.7 eV on average, and was usually too wide.", "Coordinates of k are in the reciprocal axes of the conventional cell.", "The remaining notes are on the crystal's structure and ground state.", "In our tests on five chlorides and bromides, the gap in r²SCAN with a U was up to 1.5 eV too narrow. We have tested no fluoride, whose gap may be several eV too narrow.", "r²SCAN+U can choose the wrong magnetic order, or give one to a crystal that really has none.", "With a U, an order of the d orbitals can distort a crystal far more than it really does."], "caution": "Some of these results are doubtful; see the notes after them.", "values": {"refractive_index_at_long_wavelengths": 1.51, "electronic_permittivity": 2.28, "refractive_index_at_589_nm": 1.52, "refractive_index_at_589_nm_by_polarisation": {"across c": 1.54, "along c": 1.49}, "birefringence_at_long_wavelengths": 0.042, "birefringence_at_589_nm": 0.045, "abbe_number": 71, "onset_of_direct_absorption_at_1_per_μm_eV": 5.97, "onset_above_band_gap_eV": 2.39, "onset_of_direct_absorption_at_10_per_μm_eV": 6.96, "direct_absorption_at_589_nm_per_μm": 0, "efficiency_of_an_ideal_solar_cell_0.5_μm_thick_by_direct_absorption_percent": 0.3}, "structure": {"cell": {"a": 6.293, "c": 9.332}, "sites": [["Cs", "4d", 0, 0.5, 0.25], ["K", "2a", 0, 0, 0], ["Mn", "2b", 0, 0, 0.5], ["F", "4e", 0, 0, 0.2743], ["F", "8h", 0.2893, 0.2893, 0]], "relaxed_in": "r²SCAN+U (U = 1.7 eV on Mn)", "starting_structure": "a calculated one from the Materials Project"}, "ground_state": {"method": "r²SCAN+U", "program": "dft", "energy_above_hull_meV_per_atom": 0, "magnetic_order": "ferromagnetic", "kind_of_order_is_decided_in_this_method": false}, "notes_on_the_results": {"notes": ["Every transition is moved up by 1.84 eV, which makes the least direct gap 3.60 eV, as in HSE06. The band gap in HSE06 is 3.58 eV, and without phonons nothing is absorbed between the two.", "The transition across r²SCAN+U's least direct gap, at the zone-boundary point k = (0.5, 0.5, 0.5), is forbidden or nearly so: its Kane energy 2|p|²/m is under 0.01 eV. No transition at that point up to 3.0 eV higher has a mean Kane energy of 1 eV.", "Direct absorption that is under 1 per μm, but can still matter in a thick piece, begins at the least direct gap of 3.60 eV.", "Some polarisation reaches 1 per μm at 5.95 eV, but from 7.23 to 7.70 eV none does, and only at 8.05 eV do they all. By axis, it is first reached at 5.95 eV across c and 8.05 eV along c. In between, the strongest absorption falls back to 0.00 per μm, at 7.30 eV.", "Up to 11 eV, the mean ε₂, smoothed by 0.1 eV, has peaks of 0.71 at 7.0 eV, 2.3 at 8.1 eV, 1.2 at 9.5 eV and 1.7 at 10.8 eV.", "The shift exceeds the gap that it corrects, so the strength of the absorption near the edge is uncertain. Where that absorption is strong, the index is uncertain too, even at long wavelengths. In a magnet one shift for all transitions is crude, and those within an ion's own shell, which colour many such crystals, are missing.", "A weaker band lies below the main absorption, and the onset at 1 per μm may be either's.", "The remaining notes are on the crystal's structure and ground state.", "The crystal's relaxation began in space group Fm-3m with 10 atoms in the primitive cell, and didn't keep that symmetry.", "The magnetic order is undecided, since the lowest states are too close to rank with confidence."]}, "run_times": {"this_property": ["HSE06 single point with band energies (10 atoms, 75 k-points, bands at 5 k-points, spin-polarised): 25 s on 16 vCPUs (AMD EPYC).", "r²SCAN+U single point with independent-particle optics (10 atoms, 6×6×6 k-mesh, 86 bands, k·p interpolation between the k-points, spin-polarised): 58 s on 4 vCPUs (AMD EPYC).", "r²SCAN+U single point with independent-particle optics (10 atoms, 6×6×6 k-mesh, 1 k-point for the optics, 22 empty bands, spin-polarised): 43 s on 4 vCPUs (AMD EPYC).", "Together these used 13 vCPU-minutes."]}}